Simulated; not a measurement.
{"formula": "LaBiO3", "space_group": "R3c", "property": "spin–orbit splittings at the band edges", "method": {"name": "r²SCAN with spin–orbit coupling", "program": "dft", "known_error": "In our tests on 11 semiconductors with no atom heavier than tellurium, r²SCAN's split-off energies were typically 5% under the measured ones (in Carrier and Wei, arXiv:cond-mat/0403409), while its gaps are usually too narrow, and its spin splittings have had only one test against measurement (Sakano et al., arXiv:1205.3005)."}, "notes": ["The bands, and so the gap, were made self-consistent with spin–orbit coupling, with no atom moved.", "Coordinates of k are in the reciprocal axes of the conventional cell.", "The remaining notes are on the crystal's structure and ground state.", "With spin–orbit coupling a gap in r²SCAN is usually too narrow, so it needn't be nearer the real one than the gap without."], "structure": {"cell": {"a": 6.343, "c": 14.746}, "sites": [["La", "6a", 0, 0, 0], ["Bi", "6a", 0, 0, 0.2247], ["O", "18b", 0.0137, 0.27, 0.1279]], "relaxed_in": "r²SCAN", "starting_structure": "a calculated one from the Materials Project"}, "values": {"r²SCAN_gap_without_the_coupling_eV": 3.7, "r²SCAN_gap_with_the_coupling_eV": 3.23, "valence_top_at": "near k = (0.02, 0.01, 1.32)", "conduction_bottom_at": "near k = (0.13, 0.44, 1)", "valence_spin_splitting_meV": 5, "conduction_spin_splitting_meV": 280, "conduction_spin_splitting_coefficient_α_eV_Å": 1.2}, "ground_state": {"method": "r²SCAN", "program": "dft", "energy_above_hull_meV_per_atom": 83, "magnetic_order": "none"}, "notes_on_the_results": {"notes": ["Without the coupling, neither edge is a threefold level that lies clear of the other bands, so no split-off energy is given.", "Spins at the valence edge: the band's two branches lie 5.3 meV apart. The edge lies 0.082 Å⁻¹ from the zone-boundary point k = (0, 0, 1.5), where time reversal makes them meet, and 7.8 meV higher than the band there. That is more than the splitting, so the edge has been moved by something else, and no linear coefficient describes it.", "Spins at the conduction edge: the band's two branches lie 279 meV apart. The edge lies 0.124 Å⁻¹ from the zone-boundary point k = (0, 0.5, 1), where time reversal makes them meet, and 80 meV lower than the band there. Near that point they part by 2αk, with a linear coefficient α of 1.22 eV Å along [1 0 0], 0.35 roughly along [1 2 0], and next to nothing at right angles to both. The spins mix Rashba's pattern with Dresselhaus's. Their component along any one axis makes up at most 90% of their squared length, with each direction of k weighted by its splitting squared. By the same measure, Rashba's pattern makes up 50%. The points that are equivalent to it, or nearly, have other axes, and over them all the share is 79%.", "The remaining notes are on the crystal's structure and ground state.", "Without spin–orbit coupling, a wide gap in r²SCAN of an oxide of Bi is typically within about 10% of the measured edge of absorption."]}, "run_times": {"this_property": ["r²SCAN+SOC single point with band energies (10 atoms, 4×4×4 k-mesh, with a search for the band edges over many further k-points): 88 s on 16 vCPUs (AMD EPYC)."]}}